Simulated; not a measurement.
{"formula": "Nb6RhSb", "space_group": "Pm-3", "property": "magnetic ground state among collinear orders", "method": {"name": "r²SCAN", "program": "dft", "known_error": "On metals with no moment on V to Ni or in an f shell in our tests, it told rightly whether a magnet has a net moment or is an antiferromagnet in 4 of 7, gave moments to 7 of 18 that have no magnetic order, and made weak magnets' moments several times too large. Its competing phases and elements may have used any of our builds. Put on one zero, their energies agreed within 0.13 meV per atom in nine of ten, but about one magnetic run in fifty ended in another state."}, "notes": ["The moments are spins alone, and a site's is that within a sphere whose radius is about 0.4 of its atom's shortest bond.", "The values with spin–orbit coupling rest on a further run, with no atom moved and the spins started along c. All the others leave it out.", "The polarisation is averaged over about 0.1 eV."], "caution": "Some of these results are doubtful; see the notes after them.", "values": {"magnetic_order": "ferromagnetic", "kind_of_order_is_decided_in_this_method": true, "net_moment_μB_per_formula_unit": 0.92, "magnetisation_T": 0.075, "site_moments_μB": {"Nb": 0.07, "Rh": 0.2}, "spin_polarisation_at_fermi_level_percent": 11, "with_spin_orbit": {"net_spin_moment_μB_per_formula_unit": 0.07}, "without_it_on_the_same_k_points": {"net_spin_moment_μB_per_formula_unit": 0.38}, "list_of_orders": [{"order": "parallel spins", "energy_meV_per_magnetic_atom": 0}, {"order": "no moments", "energy_meV_per_magnetic_atom": 9.0}]}, "structure": {"cell": {"a": 5.217}, "sites": [["Nb", "6f", 0.2444, 0, 0.5], ["Rh", "1a", 0, 0, 0], ["Sb", "1b", 0.5, 0.5, 0.5]], "relaxed_in": "r²SCAN", "starting_structure": "a calculated one from the Open Quantum Materials Database"}, "ground_state": {"method": "r²SCAN", "program": "dft", "energy_above_hull_meV_per_atom": 93}, "notes_on_the_results": {"notes": ["By their coarse meshes of k-points, the list's energies can be several meV off.", "DFT often gives a metal weak moments that the real one lacks, so this one's may not be real.", "This is the lowest state found from six collinear starts. The list's distances and energies, per Rh, are from rougher runs with fewer k-points, on the structure relaxed from parallel spins. With the full k-points, and relaxed only where that promised a gain, the best other state lies 9.2 meV per Rh higher. Most of the moment lies outside the spheres of the atoms that count as magnetic, so these energies aren't couplings between those atoms' spins.", "Its states at the Fermi level have no value with spin–orbit coupling, since the ground state and the further runs with it and without it don't all have the same net moment, which may or may not be the coupling's doing."]}}